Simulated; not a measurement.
{"material": "amorphous Ta₀.₉Sn₀.₁O₂.₄₅ on GaN", "family": "amorphous insulators on GaN and silicon carbide", "design": {"channel": "GaN", "host": "Ta", "guest": "Sn", "share": 0.1, "nitrogen": 0}, "what": "one periodic stack of amorphous Ta₀.₉Sn₀.₁O₂.₄₅ and GaN(0001), with two interfaces", "formula": "Ga120Sn3Ta28H18N120O85", "method": "Quenched from the melt with the learned potential PET-MAD, and partly relaxed in r²SCAN with the channel's inner planes held. The barriers use this stack's line-up, HSE06 edges for the channel, and dielectric-dependent PBE0 edges for the vibrating glass. The channel is two mirrored halves, whose backs are capped with hydrogen and face each other across a gap.", "check_against_measurements": {"summary": "Barriers for holes were compared with 18 photoemission values from three groups, mostly of simple oxides on GaN. A change of insulator within one group's values was 0.63 eV off, against 1.03 eV for predicting no change, but among the metal oxides alone it was hardly better than predicting no change. Barriers for electrons failed the same check (1.6 eV off, no better than no change), and oxynitrides, the interface's own dipole and the other properties are unchecked.", "properties": {"barrier for holes": {"bar": "missed, with an error in a change of 0.63 eV, where 0.5 was allowed and predicting no change gives 1.03", "least_change_taken_as_resolved": "0.65 eV"}}, "failed": {"barrier for electrons": "an error in a change of 1.63 eV, against a bar of 0.50 and 1.60 for predicting no change"}}, "known_limit": "Against 12 measured cases on GaN and SiC, ten of this method's conduction edges were within about 0.8 eV, as often high as low. MgO's was about 3 eV too low, and that of an oxide of Al and Ti 1.5 eV too high. So a change in the barrier for electrons between insulators was no better than predicting none.", "caveats": ["By our own rule, a cell is partly crystallised if its cations' strongest Bragg peak is over half a perfect crystal's. Glassy ones have 0.15 to 0.4 of it, and some lie between.", "The hybrid's gaps of these glasses can miss those of real films by about 2 eV either way. Silica's is 9.9 eV against a measured 8.9 (Afanas'ev and Stesmans, 2000), and MgO's barriers on GaN are 2.3 eV for holes and 0.1 for electrons, against a measured 1.2 and 2.8 (Supardan and colleagues, 2019)."], "against_photoemission": "This very pair wasn't compared. In the check's Ta₂O₅ on GaN, the insulator's conduction edge over the channel's valence edge is 0.78 eV above one group's measured value, and the barrier for holes is 0.44 eV above one group's measured value. This design may miss by another amount.", "quench_ps": 13.8, "partly_crystallised": false, "strongest_bragg_peak_of_the_cations": 0.242, "barriers_ev": {"electrons": 1.19, "holes": 1.315}, "r2scan_gap_at_one_k_point_ev": 2.329, "largest_force_left_ev_angstrom": 0.475, "structure_from_learned_potential": {"lattice_angstrom": [[9.567, 5.524, 0.0], [-9.567, 5.524, 0.0], [0.0, 0.0, 46.975]], "sites_fractional": [["Ga", 0.9986, 0.5006, 0.5985], ["Ga", 0.1668, 0.8366, 0.5971], ["Ga", 0.9959, 0.0001, 0.5988], ["Ga", 0.1677, 0.3327, 0.5975], ["Ga", 0.3353, 0.669, 0.5972], ["Ga", 0.3346, 0.1685, 0.5969], ["Ga", 0.5063, 0.5029, 0.5989], ["Ga", 0.6648, 0.8331, 0.5961], ["Ga", 0.4975, 0.0019, 0.597], ["Ga", 0.6657, 0.3329, 0.5973], ["Ga", 0.8344, 0.6691, 0.5969], ["Ga", 0.8292, 0.1629, 0.5977], ["N", 0.1657, 0.6675, 0.5841], ["N", 0.3326, 0.0013, 0.5824], ["N", 0.1646, 0.1656, 0.5844], ["N", 0.337, 0.5007, 0.5843], ["N", 0.4979, 0.8351, 0.5835], ["N", 0.501, 0.3352, 0.5836], ["N", 0.6678, 0.6683, 0.5828], ["N", 0.8322, 0.0005, 0.5828], ["N", 0.6659, 0.1662, 0.583], ["N", 0.834, 0.5002, 0.584], ["N", 0.0005, 0.8368, 0.5839], ["N", 0.998, 0.3318, 0.5847], ["Ga", 0.1664, 0.6668, 0.5425], ["Ga", 0.3335, 0.0002, 0.5418], ["Ga", 0.166, 0.166, 0.5426], ["Ga", 0.3346, 0.5001, 0.5427], ["Ga", 0.4997, 0.8338, 0.5421], ["Ga", 0.5003, 0.3338, 0.5424], ["Ga", 0.6666, 0.6665, 0.542], ["Ga", 0.8335, 0.0003, 0.5421], ["Ga", 0.6667, 0.1664, 0.5421], ["Ga", 0.8336, 0.4998, 0.5425], ["Ga", 0.0002, 0.8343, 0.5425], ["Ga", 0.9993, 0.3329, 0.5428], ["N", 0.0, 0.5, 0.5284], ["N", 0.1667, 0.8333, 0.5284], ["N", 0.0, 0.0, 0.5284], ["N", 0.1667, 0.3333, 0.5284], ["N", 0.3333, 0.6667, 0.5284], ["N", 0.3333, 0.1667, 0.5284], ["N", 0.5, 0.5, 0.5284], ["N", 0.6667, 0.8333, 0.5284], ["N", 0.5, 0.0, 0.5284], ["N", 0.6667, 0.3333, 0.5284], ["N", 0.8333, 0.6667, 0.5284], ["N", 0.8333, 0.1667, 0.5284], ["Ga", 0.0, 0.5, 0.4867], ["Ga", 0.1667, 0.8333, 0.4867], ["Ga", 0.0, 0.0, 0.4867], ["Ga", 0.1667, 0.3333, 0.4867], ["Ga", 0.3333, 0.6667, 0.4867], ["Ga", 0.3333, 0.1667, 0.4867], ["Ga", 0.5, 0.5, 0.4867], ["Ga", 0.6667, 0.8333, 0.4867], ["Ga", 0.5, 0.0, 0.4867], ["Ga", 0.6667, 0.3333, 0.4867], ["Ga", 0.8333, 0.6667, 0.4867], ["Ga", 0.8333, 0.1667, 0.4867], ["N", 0.1667, 0.6667, 0.4731], ["N", 0.3333, 1.0, 0.4731], ["N", 0.1667, 0.1667, 0.4731], ["N", 0.3333, 0.5, 0.4731], ["N", 0.5, 0.8333, 0.4731], ["N", 0.5, 0.3333, 0.4731], ["N", 0.6667, 0.6667, 0.4731], ["N", 0.8333, 1.0, 0.4731], ["N", 0.6667, 0.1667, 0.4731], ["N", 0.8333, 0.5, 0.4731], ["N", 0.0, 0.8333, 0.4731], ["N", 1.0, 0.3333, 0.4731], ["Ga", 0.1667, 0.6667, 0.4314], ["Ga", 0.3333, 1.0, 0.4314], ["Ga", 0.1667, 0.1667, 0.4314], ["Ga", 0.3333, 0.5, 0.4314], ["Ga", 0.5, 0.8333, 0.4314], ["Ga", 0.5, 0.3333, 0.4314], ["Ga", 0.6667, 0.6667, 0.4314], ["Ga", 0.8333, 1.0, 0.4314], ["Ga", 0.6667, 0.1667, 0.4314], ["Ga", 0.8333, 0.5, 0.4314], ["Ga", 0.0, 0.8333, 0.4314], ["Ga", 1.0, 0.3333, 0.4314], ["N", 0.0, 0.5, 0.4178], ["N", 0.1667, 0.8333, 0.4178], ["N", 0.0, 0.0, 0.4178], ["N", 0.1667, 0.3333, 0.4178], ["N", 0.3333, 0.6667, 0.4178], ["N", 0.3333, 0.1667, 0.4178], ["N", 0.5, 0.5, 0.4178], ["N", 0.6667, 0.8333, 0.4178], ["N", 0.5, 0.0, 0.4178], ["N", 0.6667, 0.3333, 0.4178], ["N", 0.8333, 0.6667, 0.4178], ["N", 0.8333, 0.1667, 0.4178], ["Ga", 0.0, 0.5, 0.3761], ["Ga", 0.1667, 0.8333, 0.3761], ["Ga", 0.0, 0.0, 0.3761], ["Ga", 0.1667, 0.3333, 0.3761], ["Ga", 0.3333, 0.6667, 0.3761], ["Ga", 0.3333, 0.1667, 0.3761], ["Ga", 0.5, 0.5, 0.3761], ["Ga", 0.6667, 0.8333, 0.3761], ["Ga", 0.5, 0.0, 0.3761], ["Ga", 0.6667, 0.3333, 0.3761], ["Ga", 0.8333, 0.6667, 0.3761], ["Ga", 0.8333, 0.1667, 0.3761], ["N", 0.1667, 0.6667, 0.3625], ["N", 0.3333, 1.0, 0.3625], ["N", 0.1667, 0.1667, 0.3625], ["N", 0.3333, 0.5, 0.3625], ["N", 0.5, 0.8333, 0.3625], ["N", 0.5, 0.3333, 0.3625], ["N", 0.6667, 0.6667, 0.3625], ["N", 0.8333, 1.0, 0.3625], ["N", 0.6667, 0.1667, 0.3625], ["N", 0.8333, 0.5, 0.3625], ["N", 0.0, 0.8333, 0.3625], ["N", 1.0, 0.3333, 0.3625], ["H", 0.3333, 1.0, 0.3408], ["H", 0.1667, 0.1667, 0.3408], ["H", 0.3333, 0.5, 0.3408], ["H", 0.5, 0.8333, 0.3408], ["H", 0.6667, 0.6667, 0.3408], ["H", 0.6667, 0.1667, 0.3408], ["H", 0.8333, 0.5, 0.3408], ["H", 0.0, 0.8333, 0.3408], ["H", 1.0, 0.3333, 0.3408], ["Ga", 0.995, 0.4982, 0.997], ["Ga", 0.1613, 0.8314, 0.0006], ["Ga", 0.0, 0.0021, 0.999], ["Ga", 0.1663, 0.3356, 0.9996], ["Ga", 0.331, 0.67, 0.0037], ["Ga", 0.3311, 0.1681, 0.9969], ["Ga", 0.4938, 0.5019, 0.0026], ["Ga", 0.6655, 0.8351, 0.0013], ["Ga", 0.5027, 0.0019, 0.9987], ["Ga", 0.6616, 0.333, 0.0], ["Ga", 0.829, 0.6654, 0.0008], ["Ga", 0.8297, 0.1667, 0.0017], ["N", 0.1585, 0.6642, 0.0137], ["N", 0.3324, 0.001, 0.0118], ["N", 0.1677, 0.1697, 0.013], ["N", 0.3279, 0.5011, 0.0157], ["N", 0.4997, 0.8362, 0.0146], ["N", 0.4932, 0.3329, 0.0136], ["N", 0.6637, 0.6667, 0.0152], ["N", 0.8343, 0.0007, 0.014], ["N", 0.6631, 0.1689, 0.0147], ["N", 0.8311, 0.4986, 0.013], ["N", 0.9952, 0.833, 0.0139], ["N", 0.9995, 0.3359, 0.0129], ["Ga", 0.1642, 0.6657, 0.0551], ["Ga", 0.334, 0.001, 0.0541], ["Ga", 0.1676, 0.1674, 0.0545], ["Ga", 0.3325, 0.4995, 0.0561], ["Ga", 0.5007, 0.8346, 0.0556], ["Ga", 0.4986, 0.3324, 0.0549], ["Ga", 0.6666, 0.6668, 0.0558], ["Ga", 0.8342, 0.0001, 0.0552], ["Ga", 0.6658, 0.1668, 0.0553], ["Ga", 0.8334, 0.4994, 0.0546], ["Ga", 0.9991, 0.8335, 0.0551], ["Ga", 0.0006, 0.3346, 0.0546], ["N", 0.0, 0.5, 0.0689], ["N", 0.1667, 0.8333, 0.0689], ["N", 0.0, 0.0, 0.0689], ["N", 0.1667, 0.3333, 0.0689], ["N", 0.3333, 0.6667, 0.0689], ["N", 0.3333, 0.1667, 0.0689], ["N", 0.5, 0.5, 0.0689], ["N", 0.6667, 0.8333, 0.0689], ["N", 0.5, 0.0, 0.0689], ["N", 0.6667, 0.3333, 0.0689], ["N", 0.8333, 0.6667, 0.0689], ["N", 0.8333, 0.1667, 0.0689], ["Ga", 0.0, 0.5, 0.1106], ["Ga", 0.1667, 0.8333, 0.1106], ["Ga", 0.0, 0.0, 0.1106], ["Ga", 0.1667, 0.3333, 0.1106], ["Ga", 0.3333, 0.6667, 0.1106], ["Ga", 0.3333, 0.1667, 0.1106], ["Ga", 0.5, 0.5, 0.1106], ["Ga", 0.6667, 0.8333, 0.1106], ["Ga", 0.5, 0.0, 0.1106], ["Ga", 0.6667, 0.3333, 0.1106], ["Ga", 0.8333, 0.6667, 0.1106], ["Ga", 0.8333, 0.1667, 0.1106], ["N", 0.1667, 0.6667, 0.1242], ["N", 0.3333, 1.0, 0.1242], ["N", 0.1667, 0.1667, 0.1242], ["N", 0.3333, 0.5, 0.1242], ["N", 0.5, 0.8333, 0.1242], ["N", 0.5, 0.3333, 0.1242], ["N", 0.6667, 0.6667, 0.1242], ["N", 0.8333, 1.0, 0.1242], ["N", 0.6667, 0.1667, 0.1242], ["N", 0.8333, 0.5, 0.1242], ["N", 0.0, 0.8333, 0.1242], ["N", 1.0, 0.3333, 0.1242], ["Ga", 0.1667, 0.6667, 0.1659], ["Ga", 0.3333, 1.0, 0.1659], ["Ga", 0.1667, 0.1667, 0.1659], ["Ga", 0.3333, 0.5, 0.1659], ["Ga", 0.5, 0.8333, 0.1659], ["Ga", 0.5, 0.3333, 0.1659], ["Ga", 0.6667, 0.6667, 0.1659], ["Ga", 0.8333, 1.0, 0.1659], ["Ga", 0.6667, 0.1667, 0.1659], ["Ga", 0.8333, 0.5, 0.1659], ["Ga", 0.0, 0.8333, 0.1659], ["Ga", 1.0, 0.3333, 0.1659], ["N", 0.0, 0.5, 0.1795], ["N", 0.1667, 0.8333, 0.1795], ["N", 0.0, 0.0, 0.1795], ["N", 0.1667, 0.3333, 0.1795], ["N", 0.3333, 0.6667, 0.1795], ["N", 0.3333, 0.1667, 0.1795], ["N", 0.5, 0.5, 0.1795], ["N", 0.6667, 0.8333, 0.1795], ["N", 0.5, 0.0, 0.1795], ["N", 0.6667, 0.3333, 0.1795], ["N", 0.8333, 0.6667, 0.1795], ["N", 0.8333, 0.1667, 0.1795], ["Ga", 0.0, 0.5, 0.2212], ["Ga", 0.1667, 0.8333, 0.2212], ["Ga", 0.0, 0.0, 0.2212], ["Ga", 0.1667, 0.3333, 0.2212], ["Ga", 0.3333, 0.6667, 0.2212], ["Ga", 0.3333, 0.1667, 0.2212], ["Ga", 0.5, 0.5, 0.2212], ["Ga", 0.6667, 0.8333, 0.2212], ["Ga", 0.5, 0.0, 0.2212], ["Ga", 0.6667, 0.3333, 0.2212], ["Ga", 0.8333, 0.6667, 0.2212], ["Ga", 0.8333, 0.1667, 0.2212], ["N", 0.1667, 0.6667, 0.2348], ["N", 0.3333, 1.0, 0.2348], ["N", 0.1667, 0.1667, 0.2348], ["N", 0.3333, 0.5, 0.2348], ["N", 0.5, 0.8333, 0.2348], ["N", 0.5, 0.3333, 0.2348], ["N", 0.6667, 0.6667, 0.2348], ["N", 0.8333, 1.0, 0.2348], ["N", 0.6667, 0.1667, 0.2348], ["N", 0.8333, 0.5, 0.2348], ["N", 0.0, 0.8333, 0.2348], ["N", 1.0, 0.3333, 0.2348], ["H", 0.3333, 1.0, 0.2565], ["H", 0.1667, 0.1667, 0.2565], ["H", 0.3333, 0.5, 0.2565], ["H", 0.5, 0.8333, 0.2565], ["H", 0.6667, 0.6667, 0.2565], ["H", 0.6667, 0.1667, 0.2565], ["H", 0.8333, 0.5, 0.2565], ["H", 0.0, 0.8333, 0.2565], ["H", 1.0, 0.3333, 0.2565], ["O", 0.4876, 0.0218, 0.6359], ["O", 0.3976, 0.2401, 0.7385], ["O", 0.3473, 0.5454, 0.7408], ["O", 0.3052, 0.8587, 0.6854], ["O", 0.0097, 0.8627, 0.9099], ["O", 0.7257, 0.7378, 0.9061], ["O", 0.6778, 0.3091, 0.6355], ["Ta", 0.3078, 0.5396, 0.941], ["O", 0.1882, 0.8689, 0.6354], ["Ta", 0.4718, 0.9232, 0.704], ["O", 0.5035, 0.1137, 0.6853], ["O", 0.3426, 0.8558, 0.8624], ["Ta", 0.5375, 0.6074, 0.8811], ["O", 0.2058, 0.318, 0.8333], ["O", 0.4965, 0.721, 0.8584], ["O", 0.645, 0.993, 0.6807], ["O", 0.6725, 0.321, 0.7378], ["Ta", 0.6527, 0.6631, 0.9432], ["O", 0.1698, 0.5299, 0.9155], ["Ta", 0.2814, 0.4138, 0.8002], ["O", 0.8537, 0.0979, 0.759], ["O", 0.9827, 0.5499, 0.8063], ["O", 0.2264, 0.0661, 0.6869], ["Sn", 0.2779, 0.2467, 0.8661], ["O", 0.5433, 0.9486, 0.9041], ["Ta", 0.5927, 0.2833, 0.8322], ["O", 0.5858, 0.1823, 0.9152], ["O", 0.4783, 0.6486, 0.9187], ["O", 0.2264, 0.9637, 0.7965], ["O", 0.3184, 0.6725, 0.9647], ["Ta", 0.9296, 0.173, 0.8883], ["O", 0.293, 0.9544, 0.9156], ["O", 0.9766, 0.7941, 0.8479], ["O", 0.0291, 0.9881, 0.7399], ["O", 0.8131, 0.1597, 0.9641], ["O", 0.3828, 0.1983, 0.8964], ["O", 0.3789, 0.8369, 0.8035], ["O", 0.892, 0.0601, 0.6959], ["O", 0.6191, 0.3215, 0.9624], ["O", 0.6851, 0.5993, 0.8628], ["Ta", 0.6997, 0.6063, 0.663], ["Ta", 0.3493, 0.7261, 0.8358], ["O", 0.1574, 0.2519, 0.7234], ["O", 0.3681, 0.4446, 0.8815], ["O", 0.4035, 0.3598, 0.787], ["O", 0.9885, 0.3728, 0.8757], ["O", 0.4699, 0.3359, 0.8438], ["Sn", 0.8721, 0.7165, 0.8827], ["O", 0.9311, 0.2782, 0.816], ["O", 0.6706, 0.8179, 0.9626], ["O", 0.1749, 0.3522, 0.6367], ["O", 0.9567, 0.0036, 0.6369], ["O", 0.5392, 0.5561, 0.6915], ["Ta", 0.3207, 0.0131, 0.6576], ["Ta", 0.0746, 0.9396, 0.8209], ["O", 0.5387, 0.1287, 0.8548], ["O", 0.8399, 0.6675, 0.6353], ["Ta", 0.9222, 0.6235, 0.7771], ["Ta", 0.4984, 0.2798, 0.9309], ["O", 0.9751, 0.4914, 0.9572], ["Ta", 0.5314, 0.6398, 0.724], ["O", 0.1984, 0.3734, 0.9611], ["O", 0.3391, 0.1619, 0.6354], ["O", 0.7917, 0.1264, 0.6371], ["O", 0.8483, 0.0815, 0.8565], ["O", 0.7757, 0.7922, 0.6789], ["O", 0.1413, 0.3827, 0.7737], ["Ta", 0.6846, 0.0871, 0.9339], ["O", 0.8017, 0.2898, 0.6865], ["O", 0.2443, 0.9648, 0.74], ["O", 0.3275, 0.6552, 0.6364], ["O", 0.1696, 0.5818, 0.8422], ["O", 0.1875, 0.494, 0.6934], ["O", 0.5537, 0.5131, 0.6364], ["O", 0.5505, 0.2282, 0.7944], ["O", 0.5839, 0.5291, 0.7476], ["O", 0.4544, 0.9326, 0.7441], ["O", 0.7827, 0.3965, 0.8442], ["Ta", 0.5536, 0.361, 0.7636], ["O", 0.4775, 0.5296, 0.9641], ["O", 0.8967, 0.5976, 0.7368], ["O", 0.0447, 0.0155, 0.9615], ["O", 0.807, 0.0342, 0.9147], ["O", 0.3827, 0.5992, 0.81], ["Ta", 0.1794, 0.5042, 0.6538], ["O", 0.6608, 0.8328, 0.6346], ["Ta", 0.9748, 0.4663, 0.918], ["Ta", 0.8244, 0.427, 0.7152], ["O", 0.1046, 0.1881, 0.8914], ["O", 0.7313, 0.4915, 0.7853], ["O", 0.9902, 0.0386, 0.811], ["O", 0.5377, 0.0012, 0.9611], ["O", 0.2043, 0.0609, 0.8482], ["Ta", 0.6672, 0.1718, 0.6601], ["O", 0.9805, 0.4094, 0.7302], ["O", 0.7886, 0.6449, 0.9624], ["O", 0.5738, 0.4673, 0.9195], ["O", 0.9152, 0.5754, 0.8999], ["O", 0.3319, 0.163, 0.9559], ["Ta", 0.2914, 0.8775, 0.7704], ["O", 0.0247, 0.502, 0.6378], ["O", 0.1354, 0.824, 0.9619], ["O", 0.8448, 0.2734, 0.9162], ["O", 0.6973, 0.8097, 0.7371], ["O", 0.9494, 0.789, 0.7905], ["Sn", 0.8109, 0.0572, 0.8079], ["Ta", 0.863, 0.9855, 0.7325], ["Ta", 0.1548, 0.4119, 0.7322], ["O", 0.763, 0.5097, 0.6865], ["Ta", 0.1423, 0.9556, 0.9372], ["O", 0.1395, 0.7067, 0.7658], ["Ta", 0.2192, 0.105, 0.7246], ["Ta", 0.8012, 0.9583, 0.6597], ["O", 0.469, 0.7543, 0.7047], ["Ta", 0.433, 0.0098, 0.888], ["Ta", 0.9679, 0.4288, 0.8364]]}, "structure_after_r2scan": {"lattice_angstrom": [[9.567, 5.524, 0.0], [-9.567, 5.524, 0.0], [0.0, 0.0, 46.975]], "sites_fractional": [["Ga", 0.0011, 0.499, 0.5986], ["Ga", 0.1678, 0.8338, 0.5968], ["Ga", 0.9964, 0.999, 0.5991], ["Ga", 0.1694, 0.3322, 0.597], ["Ga", 0.3363, 0.6668, 0.5969], ["Ga", 0.3339, 0.1653, 0.5978], ["Ga", 0.5077, 0.5015, 0.5995], ["Ga", 0.6661, 0.8321, 0.5953], ["Ga", 0.4981, 0.0001, 0.5965], ["Ga", 0.6674, 0.331, 0.5978], ["Ga", 0.8359, 0.6665, 0.5968], ["Ga", 0.8309, 0.1617, 0.598], ["N", 0.167, 0.6653, 0.584], ["N", 0.3331, 0.0001, 0.5826], ["N", 0.1655, 0.1639, 0.5848], ["N", 0.3393, 0.4996, 0.5843], ["N", 0.4989, 0.8337, 0.5834], ["N", 0.5013, 0.3326, 0.5847], ["N", 0.6691, 0.6663, 0.5832], ["N", 0.8337, 0.9998, 0.583], ["N", 0.6676, 0.1651, 0.5835], ["N", 0.8352, 0.4977, 0.5843], ["N", 0.0013, 0.8356, 0.5843], ["N", 0.9992, 0.3304, 0.5848], ["Ga", 0.1665, 0.6664, 0.5424], ["Ga", 0.3334, 0.0003, 0.5418], ["Ga", 0.1663, 0.1657, 0.5427], ["Ga", 0.335, 0.5, 0.5425], ["Ga", 0.4996, 0.8336, 0.5419], ["Ga", 0.5002, 0.3335, 0.5428], ["Ga", 0.6666, 0.666, 0.542], ["Ga", 0.834, 0.0006, 0.542], ["Ga", 0.667, 0.1665, 0.5422], ["Ga", 0.8337, 0.4994, 0.5425], ["Ga", 0.0002, 0.8342, 0.5425], ["Ga", 0.9994, 0.3328, 0.5427], ["N", 0.0, 0.5, 0.5284], ["N", 0.1667, 0.8333, 0.5284], ["N", 0.0, 0.0, 0.5284], ["N", 0.1667, 0.3333, 0.5284], ["N", 0.3333, 0.6667, 0.5284], ["N", 0.3333, 0.1667, 0.5284], ["N", 0.5, 0.5, 0.5284], ["N", 0.6667, 0.8333, 0.5284], ["N", 0.5, 0.0, 0.5284], ["N", 0.6667, 0.3333, 0.5284], ["N", 0.8333, 0.6667, 0.5284], ["N", 0.8333, 0.1667, 0.5284], ["Ga", 0.0, 0.5, 0.4867], ["Ga", 0.1667, 0.8333, 0.4867], ["Ga", 0.0, 0.0, 0.4867], ["Ga", 0.1667, 0.3333, 0.4867], ["Ga", 0.3333, 0.6667, 0.4867], ["Ga", 0.3333, 0.1667, 0.4867], ["Ga", 0.5, 0.5, 0.4867], ["Ga", 0.6667, 0.8333, 0.4867], ["Ga", 0.5, 0.0, 0.4867], ["Ga", 0.6667, 0.3333, 0.4867], ["Ga", 0.8333, 0.6667, 0.4867], ["Ga", 0.8333, 0.1667, 0.4867], ["N", 0.1667, 0.6667, 0.4731], ["N", 0.3333, 1.0, 0.4731], ["N", 0.1667, 0.1667, 0.4731], ["N", 0.3333, 0.5, 0.4731], ["N", 0.5, 0.8333, 0.4731], ["N", 0.5, 0.3333, 0.4731], ["N", 0.6667, 0.6667, 0.4731], ["N", 0.8333, 1.0, 0.4731], ["N", 0.6667, 0.1667, 0.4731], ["N", 0.8333, 0.5, 0.4731], ["N", 0.0, 0.8333, 0.4731], ["N", 1.0, 0.3333, 0.4731], ["Ga", 0.1667, 0.6667, 0.4314], ["Ga", 0.3333, 1.0, 0.4314], ["Ga", 0.1667, 0.1667, 0.4314], ["Ga", 0.3333, 0.5, 0.4314], ["Ga", 0.5, 0.8333, 0.4314], ["Ga", 0.5, 0.3333, 0.4314], ["Ga", 0.6667, 0.6667, 0.4314], ["Ga", 0.8333, 1.0, 0.4314], ["Ga", 0.6667, 0.1667, 0.4314], ["Ga", 0.8333, 0.5, 0.4314], ["Ga", 0.0, 0.8333, 0.4314], ["Ga", 1.0, 0.3333, 0.4314], ["N", 0.0, 0.5, 0.4178], ["N", 0.1667, 0.8333, 0.4178], ["N", 0.0, 0.0, 0.4178], ["N", 0.1667, 0.3333, 0.4178], ["N", 0.3333, 0.6667, 0.4178], ["N", 0.3333, 0.1667, 0.4178], ["N", 0.5, 0.5, 0.4178], ["N", 0.6667, 0.8333, 0.4178], ["N", 0.5, 0.0, 0.4178], ["N", 0.6667, 0.3333, 0.4178], ["N", 0.8333, 0.6667, 0.4178], ["N", 0.8333, 0.1667, 0.4178], ["Ga", 0.0, 0.5, 0.3761], ["Ga", 0.1667, 0.8333, 0.3761], ["Ga", 0.0, 0.0, 0.3761], ["Ga", 0.1667, 0.3333, 0.3761], ["Ga", 0.3333, 0.6667, 0.3761], ["Ga", 0.3333, 0.1667, 0.3761], ["Ga", 0.5, 0.5, 0.3761], ["Ga", 0.6667, 0.8333, 0.3761], ["Ga", 0.5, 0.0, 0.3761], ["Ga", 0.6667, 0.3333, 0.3761], ["Ga", 0.8333, 0.6667, 0.3761], ["Ga", 0.8333, 0.1667, 0.3761], ["N", 0.1667, 0.6667, 0.3625], ["N", 0.3333, 1.0, 0.3625], ["N", 0.1667, 0.1667, 0.3625], ["N", 0.3333, 0.5, 0.3625], ["N", 0.5, 0.8333, 0.3625], ["N", 0.5, 0.3333, 0.3625], ["N", 0.6667, 0.6667, 0.3625], ["N", 0.8333, 1.0, 0.3625], ["N", 0.6667, 0.1667, 0.3625], ["N", 0.8333, 0.5, 0.3625], ["N", 0.0, 0.8333, 0.3625], ["N", 1.0, 0.3333, 0.3625], ["H", 0.3333, 1.0, 0.3408], ["H", 0.1667, 0.1667, 0.3408], ["H", 0.3333, 0.5, 0.3408], ["H", 0.5, 0.8333, 0.3408], ["H", 0.6667, 0.6667, 0.3408], ["H", 0.6667, 0.1667, 0.3408], ["H", 0.8333, 0.5, 0.3408], ["H", 0.0, 0.8333, 0.3408], ["H", 1.0, 0.3333, 0.3408], ["Ga", 0.9943, 0.4976, 0.9991], ["Ga", 0.1617, 0.8306, 0.0005], ["Ga", 0.0016, 0.0015, 0.9987], ["Ga", 0.1661, 0.3346, 1.0], ["Ga", 0.3302, 0.6694, 0.0036], ["Ga", 0.3311, 0.1669, 0.9966], ["Ga", 0.4932, 0.5015, 0.0027], ["Ga", 0.6661, 0.835, 0.0009], ["Ga", 0.5034, 0.0013, 0.9976], ["Ga", 0.6611, 0.3331, 0.9996], ["Ga", 0.8288, 0.6649, 0.0006], ["Ga", 0.8298, 0.1657, 0.9998], ["N", 0.1591, 0.6641, 0.014], ["N", 0.3336, 0.0006, 0.0113], ["N", 0.1684, 0.1688, 0.0127], ["N", 0.3278, 0.5011, 0.0155], ["N", 0.4999, 0.8361, 0.0139], ["N", 0.4932, 0.3324, 0.0131], ["N", 0.6636, 0.6667, 0.0147], ["N", 0.8352, 0.0009, 0.0131], ["N", 0.6642, 0.1685, 0.0135], ["N", 0.8294, 0.4983, 0.0131], ["N", 0.9956, 0.8322, 0.0135], ["N", 0.9981, 0.3332, 0.0127], ["Ga", 0.1646, 0.666, 0.0555], ["Ga", 0.3344, 0.001, 0.054], ["Ga", 0.1676, 0.1671, 0.0545], ["Ga", 0.3323, 0.4995, 0.0562], ["Ga", 0.5008, 0.8348, 0.0554], ["Ga", 0.4985, 0.3323, 0.0549], ["Ga", 0.6666, 0.667, 0.0558], ["Ga", 0.8344, 0.0004, 0.0549], ["Ga", 0.6661, 0.1667, 0.0548], ["Ga", 0.8327, 0.4995, 0.0549], ["Ga", 0.9991, 0.8334, 0.0551], ["Ga", 0.9999, 0.3334, 0.0547], ["N", 0.0, 0.5, 0.0689], ["N", 0.1667, 0.8333, 0.0689], ["N", 0.0, 0.0, 0.0689], ["N", 0.1667, 0.3333, 0.0689], ["N", 0.3333, 0.6667, 0.0689], ["N", 0.3333, 0.1667, 0.0689], ["N", 0.5, 0.5, 0.0689], ["N", 0.6667, 0.8333, 0.0689], ["N", 0.5, 0.0, 0.0689], ["N", 0.6667, 0.3333, 0.0689], ["N", 0.8333, 0.6667, 0.0689], ["N", 0.8333, 0.1667, 0.0689], ["Ga", 0.0, 0.5, 0.1106], ["Ga", 0.1667, 0.8333, 0.1106], ["Ga", 0.0, 0.0, 0.1106], ["Ga", 0.1667, 0.3333, 0.1106], ["Ga", 0.3333, 0.6667, 0.1106], ["Ga", 0.3333, 0.1667, 0.1106], ["Ga", 0.5, 0.5, 0.1106], ["Ga", 0.6667, 0.8333, 0.1106], ["Ga", 0.5, 0.0, 0.1106], ["Ga", 0.6667, 0.3333, 0.1106], ["Ga", 0.8333, 0.6667, 0.1106], ["Ga", 0.8333, 0.1667, 0.1106], ["N", 0.1667, 0.6667, 0.1242], ["N", 0.3333, 1.0, 0.1242], ["N", 0.1667, 0.1667, 0.1242], ["N", 0.3333, 0.5, 0.1242], ["N", 0.5, 0.8333, 0.1242], ["N", 0.5, 0.3333, 0.1242], ["N", 0.6667, 0.6667, 0.1242], ["N", 0.8333, 1.0, 0.1242], ["N", 0.6667, 0.1667, 0.1242], ["N", 0.8333, 0.5, 0.1242], ["N", 0.0, 0.8333, 0.1242], ["N", 1.0, 0.3333, 0.1242], ["Ga", 0.1667, 0.6667, 0.1659], ["Ga", 0.3333, 1.0, 0.1659], ["Ga", 0.1667, 0.1667, 0.1659], ["Ga", 0.3333, 0.5, 0.1659], ["Ga", 0.5, 0.8333, 0.1659], ["Ga", 0.5, 0.3333, 0.1659], ["Ga", 0.6667, 0.6667, 0.1659], ["Ga", 0.8333, 1.0, 0.1659], ["Ga", 0.6667, 0.1667, 0.1659], ["Ga", 0.8333, 0.5, 0.1659], ["Ga", 0.0, 0.8333, 0.1659], ["Ga", 1.0, 0.3333, 0.1659], ["N", 0.0, 0.5, 0.1795], ["N", 0.1667, 0.8333, 0.1795], ["N", 0.0, 0.0, 0.1795], ["N", 0.1667, 0.3333, 0.1795], ["N", 0.3333, 0.6667, 0.1795], ["N", 0.3333, 0.1667, 0.1795], ["N", 0.5, 0.5, 0.1795], ["N", 0.6667, 0.8333, 0.1795], ["N", 0.5, 0.0, 0.1795], ["N", 0.6667, 0.3333, 0.1795], ["N", 0.8333, 0.6667, 0.1795], ["N", 0.8333, 0.1667, 0.1795], ["Ga", 0.0, 0.5, 0.2212], ["Ga", 0.1667, 0.8333, 0.2212], ["Ga", 0.0, 0.0, 0.2212], ["Ga", 0.1667, 0.3333, 0.2212], ["Ga", 0.3333, 0.6667, 0.2212], ["Ga", 0.3333, 0.1667, 0.2212], ["Ga", 0.5, 0.5, 0.2212], ["Ga", 0.6667, 0.8333, 0.2212], ["Ga", 0.5, 0.0, 0.2212], ["Ga", 0.6667, 0.3333, 0.2212], ["Ga", 0.8333, 0.6667, 0.2212], ["Ga", 0.8333, 0.1667, 0.2212], ["N", 0.1667, 0.6667, 0.2348], ["N", 0.3333, 1.0, 0.2348], ["N", 0.1667, 0.1667, 0.2348], ["N", 0.3333, 0.5, 0.2348], ["N", 0.5, 0.8333, 0.2348], ["N", 0.5, 0.3333, 0.2348], ["N", 0.6667, 0.6667, 0.2348], ["N", 0.8333, 1.0, 0.2348], ["N", 0.6667, 0.1667, 0.2348], ["N", 0.8333, 0.5, 0.2348], ["N", 0.0, 0.8333, 0.2348], ["N", 1.0, 0.3333, 0.2348], ["H", 0.3333, 1.0, 0.2565], ["H", 0.1667, 0.1667, 0.2565], ["H", 0.3333, 0.5, 0.2565], ["H", 0.5, 0.8333, 0.2565], ["H", 0.6667, 0.6667, 0.2565], ["H", 0.6667, 0.1667, 0.2565], ["H", 0.8333, 0.5, 0.2565], ["H", 0.0, 0.8333, 0.2565], ["H", 1.0, 0.3333, 0.2565], ["O", 0.4888, 0.0175, 0.6357], ["O", 0.4047, 0.2493, 0.7312], ["O", 0.3534, 0.5185, 0.744], ["O", 0.3103, 0.8348, 0.6844], ["O", 0.007, 0.8508, 0.9101], ["O", 0.722, 0.7324, 0.9056], ["O", 0.6748, 0.3067, 0.6368], ["Ta", 0.306, 0.534, 0.9415], ["O", 0.1903, 0.8549, 0.6356], ["Ta", 0.4766, 0.9056, 0.7027], ["O", 0.4993, 0.0961, 0.6856], ["O", 0.3485, 0.8609, 0.8598], ["Ta", 0.5289, 0.5928, 0.8813], ["O", 0.1734, 0.2879, 0.8307], ["O", 0.4897, 0.71, 0.8586], ["O", 0.6414, 0.9796, 0.6783], ["O", 0.6783, 0.3106, 0.7412], ["Ta", 0.6503, 0.6644, 0.9432], ["O", 0.1639, 0.5168, 0.9147], ["Ta", 0.2774, 0.3979, 0.7998], ["O", 0.8523, 0.0706, 0.7685], ["O", 0.9668, 0.5586, 0.8006], ["O", 0.2208, 0.0311, 0.6904], ["Sn", 0.2713, 0.2333, 0.8643], ["O", 0.5418, 0.9513, 0.9018], ["Ta", 0.5867, 0.2905, 0.828], ["O", 0.5942, 0.1882, 0.9143], ["O", 0.4722, 0.6416, 0.9177], ["O", 0.1994, 0.875, 0.803], ["O", 0.3139, 0.6678, 0.9642], ["Ta", 0.9267, 0.1648, 0.8822], ["O", 0.2925, 0.9559, 0.9132], ["O", 0.9733, 0.7699, 0.8494], ["O", 0.0226, 0.958, 0.738], ["O", 0.8145, 0.1562, 0.9614], ["O", 0.3879, 0.1973, 0.8939], ["O", 0.4148, 0.8358, 0.8028], ["O", 0.869, 0.0341, 0.701], ["O", 0.6212, 0.3268, 0.9615], ["O", 0.679, 0.5868, 0.8634], ["Ta", 0.7056, 0.5936, 0.6635], ["Ta", 0.3516, 0.7232, 0.8351], ["O", 0.1461, 0.2311, 0.726], ["O", 0.3577, 0.4314, 0.8786], ["O", 0.3771, 0.3259, 0.7827], ["O", 0.9812, 0.349, 0.8662], ["O", 0.4469, 0.3255, 0.8379], ["Sn", 0.8657, 0.7013, 0.8843], ["O", 0.908, 0.2923, 0.8097], ["O", 0.6686, 0.8208, 0.9616], ["O", 0.1781, 0.3507, 0.6364], ["O", 0.956, 0.9987, 0.6378], ["O", 0.5502, 0.5349, 0.6957], ["Ta", 0.3203, 0.9981, 0.658], ["Ta", 0.0732, 0.9073, 0.8211], ["O", 0.5438, 0.1431, 0.8533], ["O", 0.8411, 0.6551, 0.6355], ["Ta", 0.8487, 0.5987, 0.7806], ["Ta", 0.499, 0.2784, 0.9304], ["O", 0.9704, 0.4852, 0.9592], ["Ta", 0.5386, 0.6195, 0.7271], ["O", 0.196, 0.3677, 0.9611], ["O", 0.3304, 0.1452, 0.6368], ["O", 0.7964, 0.1283, 0.6379], ["O", 0.8707, 0.0713, 0.8468], ["O", 0.7701, 0.7777, 0.6777], ["O", 0.129, 0.3593, 0.7754], ["Ta", 0.6832, 0.084, 0.9317], ["O", 0.7892, 0.2752, 0.6895], ["O", 0.2642, 0.9955, 0.752], ["O", 0.33, 0.649, 0.6364], ["O", 0.1593, 0.5917, 0.8386], ["O", 0.198, 0.478, 0.6944], ["O", 0.5552, 0.5137, 0.6377], ["O", 0.5217, 0.1947, 0.7926], ["O", 0.608, 0.5198, 0.7529], ["O", 0.4704, 0.9411, 0.742], ["O", 0.7806, 0.4064, 0.8437], ["Ta", 0.531, 0.3262, 0.7619], ["O", 0.4752, 0.53, 0.9638], ["O", 0.8915, 0.5847, 0.7428], ["O", 0.0461, 0.0091, 0.9609], ["O", 0.7997, 0.0297, 0.9078], ["O", 0.3744, 0.5797, 0.8114], ["Ta", 0.1837, 0.5005, 0.6542], ["O", 0.6637, 0.8355, 0.634], ["Ta", 0.9755, 0.462, 0.9209], ["Ta", 0.8288, 0.4184, 0.7177], ["O", 0.0962, 0.178, 0.8893], ["O", 0.6798, 0.448, 0.7965], ["O", 0.0496, 0.0447, 0.8011], ["O", 0.5394, 0.0029, 0.9592], ["O", 0.1927, 0.0429, 0.848], ["Ta", 0.666, 0.166, 0.6601], ["O", 0.9864, 0.4016, 0.7306], ["O", 0.7864, 0.6452, 0.9618], ["O", 0.5641, 0.464, 0.9182], ["O", 0.914, 0.5629, 0.9], ["O", 0.3342, 0.16, 0.955], ["Ta", 0.3179, 0.8697, 0.7706], ["O", 0.0291, 0.4968, 0.6381], ["O", 0.1413, 0.8188, 0.9614], ["O", 0.8602, 0.2725, 0.9124], ["O", 0.7096, 0.7882, 0.7402], ["O", 0.9044, 0.7742, 0.7939], ["Sn", 0.9404, 0.1349, 0.8068], ["Ta", 0.8622, 0.9677, 0.7371], ["Ta", 0.1597, 0.4027, 0.7324], ["O", 0.7826, 0.5108, 0.6889], ["Ta", 0.1428, 0.9478, 0.937], ["O", 0.2031, 0.7043, 0.7574], ["Ta", 0.2171, 0.0917, 0.7262], ["Ta", 0.7981, 0.9483, 0.6601], ["O", 0.487, 0.742, 0.7085], ["Ta", 0.4343, 0.016, 0.8855], ["Ta", 0.9599, 0.4427, 0.8336]]}, "definitions": "The barrier for holes is the channel's valence edge less the insulator's, and that for electrons is the insulator's conduction edge less the channel's. By our own rule, the glass's valence edge passes over one filled level for every 20 anions, which in oxides usually puts it 0.2 to 0.7 eV under the highest, and with nitrogen can put it further. Its conduction edge passes over up to as many empty levels that are spread over fewer than ten atoms.", "run_times": ["r²SCAN and HSE06 on the channel's crystal (4 atoms): 11 s on 16 vCPUs (Intel Xeon).", "melt, quench and vibrations of the glass with PET-MAD, 6 runs (100 atoms): 911 to 2,819 s each on 4 vCPUs (AMD EPYC, Intel Xeon).", "r²SCAN relaxation of the glass in the DFT code, 6 runs (100 atoms): 251 to 577 s each on 16 vCPUs (Intel Xeon).", "levels of the glass in the DFT code, once with HSE06 and twice with dielectric-dependent PBE0, 6 runs (100 atoms): 369 to 763 s each on 16 vCPUs (Intel Xeon).", "melt and quench of the insulator on the channel with PET-MAD, 10 runs (284 atoms): 1,287 to 4,388 s each on 16 vCPUs (AMD EPYC).", "r²SCAN relaxation of the stack in the DFT code, 10 runs (374 atoms): 562 to 1,865 s each on 16 vCPUs (Intel Xeon)."]}